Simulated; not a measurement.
{"formula": "CaEuZn2Ge2", "space_group": "P-3m1", "property": "relaxed structure and formation energy", "method": {"name": "r²SCAN", "program": "dft", "known_error": "On alloys and other crystals with few anions or none in our tests, it missed measured formation enthalpies by 0.05 eV per atom and volumes by 1.5% on average. Its competing phases and elements may have used any of our builds. Put on one zero, their energies agreed within 0.13 meV per atom in nine of ten, but about one magnetic run in fifty ended in another state."}, "notes": ["A learned potential took the relaxation's first steps, and DFT finished it. No distortion of lower symmetry was looked for, except any that an order of spins or orbitals brings, so the crystal may be unstable against one.", "The hull is built from a list of measured and predicted phases of these elements, in the same method. Most of those were relaxed by a learned potential and then loosely by DFT, which in a few left the potential's cell as it was.", "The states at the Fermi level are averaged over about 0.1 eV.", "Our list of phases has no other structure of this formula, so none was compared.", "r²SCAN puts Eu's filled 4f levels too high, which narrows the gap of a compound of divalent Eu or closes it, and its volume can be 5% too small.", "r²SCAN can choose the wrong magnetic order in a metal."], "caution": "Some of these results are doubtful; see the notes after them.", "structure": {"cell": {"a": 4.271, "c": 8.432}, "sites": [["Ca", "1a", 0, 0, 0], ["Eu", "1b", 0, 0, 0.5], ["Zn", "2d", "1/3", "2/3", 0.2471], ["Ge", "2d", "1/3", "2/3", 0.7531]], "relaxed_in": "r²SCAN", "before_relaxation": {"source": "a calculated one from the Open Quantum Materials Database", "space_group": "P-3m1", "cell": {"a": 4.325, "c": 8.244}, "sites": [["Ca", "1a", 0, 0, 0], ["Eu", "1b", 0, 0, 0.5], ["Zn", "2d", "1/3", "2/3", 0.2488], ["Ge", "2d", "1/3", "2/3", 0.7489]]}}, "values": {"formation_energy_eV_per_atom": -0.644, "energy_above_hull_meV_per_atom": 1, "cohesive_energy_eV_per_atom": 3.14, "band_gap_eV": 0.0, "states_at_fermi_level_per_eV_per_atom": 0.26, "unenhanced_sommerfeld_coefficient_mJ_per_K2_per_mol_of_atoms": 0.6, "density_g_per_cm3": 5.84, "volume_Å3_per_atom": 22.2, "magnetic_order": "ferromagnetic", "kind_of_order_is_decided_in_this_method": false, "net_moment_μB_per_formula_unit": 7.04, "dimensions_of_bonding": 3, "is_polar": false, "nearest_neighbours_Å": {"Zn–Ge": 2.47, "Ca–Ge": 3.23, "Eu–Zn": 3.26}, "neighbours": {"Ca": "6 Ge at 3.23 Å and 6 Zn at 3.23 Å", "Eu": "6 Zn at 3.26 Å and 6 Ge at 3.26 Å", "Zn": "3 Ge at 2.47 Å, 3 Ca at 3.23 Å and 3 Eu at 3.26 Å", "Ge": "3 Zn at 2.47 Å, 3 Ca at 3.23 Å and 3 Eu at 3.26 Å"}, "lowest_mixture_of_other_formulas": [{"formula": "CaZnGe", "space_group": "P6_3/mmc", "share_of_atoms": 0.5, "formation_energy_eV_per_atom": -0.624, "structure_is_from": "the Materials Project"}, {"formula": "EuZnGe", "space_group": "P6_3/mmc", "share_of_atoms": 0.5, "formation_energy_eV_per_atom": -0.666, "structure_is_from": "the Materials Project"}], "energy_above_that_mixture_meV_per_atom": 1}, "notes_on_the_results": {"notes": ["The formation energy is relative to fcc Ca, distorted bcc Eu (antiferromagnetic in r²SCAN), hcp Zn and diamond Ge.", "The magnetic order is undecided, since the lowest states are too close to rank with confidence.", "Its electrons could fill whole bands, but these overlap the next by at least 0.92 eV."]}, "run_times": {"relaxation_and_ground_state": ["The learned potential PET-OMat, first guess at the structure, which DFT may not use (6 atoms): 4 s on 4 vCPUs (AMD EPYC).", "r²SCAN single point, 6 runs (6 atoms, spin-polarised): from 13 s (81 k-points) to 54 s (882 k-points) on 4 vCPUs (Intel Xeon), summing to 2.6 min.", "r²SCAN single point, 6 runs (spin-polarised): from 14 s (12 atoms, 225 k-points, light settings) to 92 s (24 atoms, 144 k-points, light settings) on 16 vCPUs, summing to 3.7 min.", "r²SCAN relaxation (6 atoms, 375 k-points, spin-polarised, 5 steps): 17 s on 16 vCPUs (Intel Xeon).", "r²SCAN single point with band energies (6 atoms, 882 k-points, bands at 208 k-points, spin-polarised): 17 s on 16 vCPUs (Intel Xeon).", "Together these used 80 vCPU-minutes."]}}